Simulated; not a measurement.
{"what": "The passage of one Y atom through monolayer 1H-MoTe₂ with one Te vacancy in the upper face.", "series": ["Metals through monolayer 1H-MoTe₂ with one Te vacancy in the upper face (the metal changes)", "Y through openings in monolayer 1H-MoTe₂ (the opening changes)", "Y through sheets with one chalcogen vacancy in the upper face (the sheet changes)"], "method": "Plane-wave PAW DFT in our DFT code, with a smooth cutoff about 450 eV, Gaussian smearing of 0.01 eV, a dipole correction and a search for lower electronic states at each minimum and top. Structures, and every value that names no other method, are from r²SCAN+rVV10 on Γ alone, at its own lattice constant. The values of HSE06+rVV10, rev-vdW-DF2, RPBE are single points at those structures, and not their own minima or saddles. HSE06's rVV10 has our DFT code's own fitted damping. RPBE has no dispersion. Each value under energies includes the change that r²SCAN+rVV10 gave on a Γ-centred 3×3 k-mesh. The periodic cell is neutral, with one guest, and the sheet free-standing, with no substrate, metal film or field. Energies are static, with no zero-point or thermal terms, and with collinear spin and no spin–orbit coupling.", "search": "The learned potential PET-MAD-S 1.6 proposed the structures: it dropped the atom on up to ten spots of each face (or of one, where they're alike) and put it at 16 random places in the sheet, all within 2.6 Å of the defect's middle, and relaxed 13 ways through, of which 2 had their minima relaxed in DFT. The minima and tops given here were then relaxed in r²SCAN+rVV10, with every atom free and the cell fixed, the tops by a climbing elastic band. The atom was also dropped into the widest channel in r²SCAN+rVV10 itself. The path is the lowest over all those hops, which may be joined through copies by symmetry. Hops that looked far lower than the highest weren't climbed. No path was tried on which the atom stays behind in place of one of the sheet's, so a lower route may exist.", "lab_check": "The barriers are unchecked, as we found no measured one for a metal's passage through a known opening. Against related measurements, mostly on supported sheets or bulk crystals, r²SCAN+rVV10 missed two of our marks. Taking a top under the free atom's energy plus 0.3 eV as passable, it gave 4 of 5 reported outcomes (3 of them inferred with DFT's help), but not the only one that was blocked, Au at bilayer silica. For K on graphene it gave a binding 46% (0.46 eV) stronger, and a height just over 7% lower, than those on graphite, against marks of 25% and 7%. It met our marks on 6 bond lengths in graphene's holes (1.2% off on average; 4 are EXAFS fits of N-doped carbon powders) and on adatoms' sites and magnetism (5 of 6 right, but not Co's site).", "known_errors": "The search can miss a lower path or minimum. A second one, with other random starts and twice the effort, moved 5 of 58 random cases' barriers by over 0.1 eV: one down by 0.4 eV (53%), and four up by 8 to 14%. Another learned potential led DFT to a barrier over 0.1 eV lower in 2 of 27 (by 4 to 5%), and to such a deeper minimum in 1 of 28 (by 7% of its binding). Cells about twice as large moved 10 barriers by 0.05 eV on average (1.5% of their mean, but 45% of the smallest), and their binding energies by up to 7%, though the cases that depend most on the k-mesh weren't among them. In 4 cases VASP, on the same structures, differed by up to 0.02 eV in the barrier (at most 8%) and up to 0.13 eV in the binding energy (29% of that one).", "definitions": "A minimum counts if the guest has pulled none of the sheet's atoms from its place and lies within 3.4 Å of the defect's axis, or else only where no other was found. A landing is the lowest such one that an atom dropped from that side relaxed into, which can lie within the sheet, or at which the proposed paths stopped at over 2.3 Å from the middle on that side, if the way from there has the same top. A barrier is the path's top over that landing, so it leaves out the energy to get away again afterwards. The binding energy is the free atom's and the empty sheet's, less that of the deepest minimum that counts, which needn't lie on the path. A height is over the sheet's middle plane, as that lies about the atom. The solid metal is hcp Y.", "empty_sheet": {"cell": "Mo21Te41", "unstrained_lattice_constant_A": 3.54, "faces_are_alike": false, "widest_straight_channel_radius_to_the_nuclei_A": 1.93, "cell_moment_muB": {"r²SCAN+rVV10": 0.0, "HSE06+rVV10": 0.0, "rev-vdW-DF2": 0.0, "RPBE": 0.0}, "highest_filled_and_lowest_empty_level_from_the_upper_vacuum_eV": {"r²SCAN+rVV10": [-5.1, -4.12], "HSE06+rVV10": [-5.35, -3.97]}, "about": "This is the lowest form that was found from starts near the plain cut. One whose atoms have hopped to other sites could be lower.", "largest_move_as_the_opening_relaxed_A": 0.22}, "free_atom_moment_muB": {"r²SCAN+rVV10": 1.0, "HSE06+rVV10": 1.0, "rev-vdW-DF2": 1.0, "RPBE": 1.0}, "outcome": "On the way from below the atom meets a trap, out of which it has to climb about 1.0 eV in r²SCAN+rVV10, more than the barrier from that side. The highest hop stays outside the sheet, on one face, so the crossing itself is easier than the barrier.", "energies": {"barrier_from_above_eV": {"r²SCAN+rVV10": 3.88, "HSE06+rVV10": 4.42, "rev-vdW-DF2": 3.73, "RPBE": 3.41}, "barrier_from_below_eV": {"r²SCAN+rVV10": 0.52, "HSE06+rVV10": 1.07, "rev-vdW-DF2": 0.25, "RPBE": 0.11}, "binding_energy_eV": {"r²SCAN+rVV10": 5.93, "HSE06+rVV10": 6.31, "rev-vdW-DF2": 5.61, "RPBE": 4.86}, "top_over_the_free_atom_eV": {"r²SCAN+rVV10": -2.05, "HSE06+rVV10": -1.89, "rev-vdW-DF2": -1.88, "RPBE": -1.44}, "deepest_minimum_over_the_solid_metal_eV": {"r²SCAN+rVV10": -1.59}, "top_over_the_solid_metal_eV": {"r²SCAN+rVV10": 2.28}, "deepest_minimum_over_an_adatom_on_the_perfect_sheet_eV": {"r²SCAN+rVV10": -3.91, "HSE06+rVV10": -4.3, "rev-vdW-DF2": -3.73, "RPBE": -3.54}, "top_over_an_adatom_on_the_perfect_sheet_eV": {"r²SCAN+rVV10": -0.03, "HSE06+rVV10": 0.12, "rev-vdW-DF2": 0.0, "RPBE": -0.13}}, "agreement": {"barrier_from_above": "The 4 functionals span 1.01 eV (26% of r²SCAN+rVV10's value), and agree on the sign.", "binding_energy": "The 4 functionals span 1.45 eV (24% of r²SCAN+rVV10's value), and agree on the sign.", "top_over_the_free_atom": "The 4 functionals span 0.61 eV (30% of r²SCAN+rVV10's value), and agree on the sign."}, "rates": {"about": "log₁₀ of the passages a second of an atom at the upper landing, by Arrhenius's law with an assumed, and not calculated, attempt frequency of 10¹³ per second. It leaves out getting away on the far side, and the atom's leaving by easier ways.", "at_100_C": {"r²SCAN+rVV10": -39.4, "HSE06+rVV10": -46.7, "rev-vdW-DF2": -37.4, "RPBE": -33.1, "spread_in_decades": 13.6}, "at_400_C": {"r²SCAN+rVV10": -16.0, "HSE06+rVV10": -20.1, "rev-vdW-DF2": -14.9, "RPBE": -12.5, "spread_in_decades": 7.6}}, "landing_from_above": {"height_A": 2.19, "nearest_neighbours_A": {"Mo": [2.9, 2.97, 2.98], "Te": [3.33, 3.33, 3.39, 3.41]}, "guest_hirshfeld_moment_muB": 0.14, "guest_bader_charge_e": 1.49, "largest_move_of_a_sheet_atom_A": 0.17, "cell_moment_muB": {"r²SCAN+rVV10": 1.0, "HSE06+rVV10": 1.0, "rev-vdW-DF2": 1.0, "RPBE": 1.0}, "highest_filled_and_lowest_empty_level_from_the_upper_vacuum_eV": {"r²SCAN+rVV10": [-4.47, -3.94], "HSE06+rVV10": [-4.73, -3.81]}}, "landing_from_below": {"height_A": -3.67, "nearest_neighbours_A": {"Te": [2.88, 2.89, 2.95], "Mo": [3.6]}, "guest_hirshfeld_moment_muB": 0.73, "guest_bader_charge_e": 1.33, "largest_move_of_a_sheet_atom_A": 0.21, "cell_moment_muB": {"r²SCAN+rVV10": 3.0, "HSE06+rVV10": 3.0, "rev-vdW-DF2": 3.0, "RPBE": 3.0}, "highest_filled_and_lowest_empty_level_from_the_upper_vacuum_eV": {"r²SCAN+rVV10": [-4.65, -4.11], "HSE06+rVV10": [-4.85, -4.05]}}, "top_of_the_path": {"height_A": -3.78, "nearest_neighbours_A": {"Te": [2.69, 2.86, 2.87]}, "guest_hirshfeld_moment_muB": 0.02, "guest_bader_charge_e": 1.59, "sheet_bonds_opened": ["Mo–Te from 2.68 to 3.50 Å", "Mo–Te from 2.68 to 3.85 Å", "Mo–Te from 2.68 to 3.84 Å"], "largest_move_of_a_sheet_atom_A": 1.45, "cell_moment_muB": {"r²SCAN+rVV10": 1.0, "HSE06+rVV10": 1.0, "rev-vdW-DF2": 1.0, "RPBE": 1.0}, "highest_filled_and_lowest_empty_level_from_the_upper_vacuum_eV": {"r²SCAN+rVV10": [-4.82, -4.34], "HSE06+rVV10": [-5.16, -4.26]}, "energy_of_bending_the_sheet_alone_eV": 3.84}, "path": {"about": "From above to below, in r²SCAN+rVV10, without the finer mesh. Energies count from the landing from above, and the images' include the smearing's entropy.", "steps": [{"minimum_eV": 0.0, "height_A": 2.19, "nearest_neighbours_A": {"Mo": [2.9, 2.97, 2.98], "Te": [3.33, 3.33, 3.39, 3.41]}}, {"hop": "climbed", "top_eV": 3.45, "images_height_A": [2.19, 1.34, 0.83, 0.22, -0.86, -1.69, -2.02, -2.64, -2.71], "images_eV": [0.0, 0.99, 0.95, 2.07, 2.95, 3.04, 3.46, 2.6, 2.48], "images_cell_moment_muB": [1.0, 1.0, 1.0, 1.0, 1.0, 1.0, 1.0, 1.0, 1.0]}, {"minimum_eV": 2.48, "height_A": -2.71, "nearest_neighbours_A": {"Te": [2.72, 3.36, 3.38, 3.42, 3.46], "Mo": [3.14, 3.21, 3.22]}}, {"hop": "climbed", "top_eV": 3.9, "images_height_A": [-2.71, -3.01, -3.52, -3.88, -3.97, -3.78, -3.53, -3.64, -3.67], "images_eV": [2.48, 2.76, 3.4, 3.66, 3.7, 3.9, 3.75, 3.47, 3.37], "images_cell_moment_muB": [1.0, 1.0, 1.0, 1.0, 1.0, 1.0, 1.0, 1.0, 3.0]}, {"minimum_eV": 3.37, "height_A": -3.67, "nearest_neighbours_A": {"Te": [2.88, 2.89, 2.95], "Mo": [3.6]}}], "crosses_this_far_from_the_axis_A": 1.2, "higher_paths_tops_eV": [4.19]}, "structures": {"about": "Cartesian positions in Å, from r²SCAN+rVV10, of the guest and of 24 of the sheet's atoms about its way.", "cell": [[15.928, 3.065, 0.0], [-10.619, 12.261, 0.0], [0.0, 0.0, 18.0]], "empty": ["Mo -1.62 0.94 -0.09", "Te 0.00 0.00 -2.02", "Mo -3.53 4.06 0.01", "Te -1.71 2.95 1.76", "Te -1.78 3.03 -1.82", "Mo 3.49 -2.02 -0.03", "Mo 1.62 0.93 -0.09", "Te 3.41 0.00 1.76", "Te 3.51 0.03 -1.82", "Mo 0.00 4.03 -0.03", "Te 1.71 2.94 1.76", "Te 1.78 3.02 -1.81", "Te 0.00 6.08 1.79", "Mo -3.49 -2.02 -0.03", "Te -1.70 -2.95 1.76", "Te -1.73 -3.06 -1.82", "Mo -5.28 1.03 0.02", "Te -3.40 0.01 1.76", "Te -3.51 0.03 -1.81", "Te -5.29 3.06 1.82", "Te -5.32 3.07 -1.76", "Mo -0.01 -1.87 -0.09", "Te 1.69 -2.94 1.76", "Te 1.72 -3.06 -1.81"], "landing_from_above": ["Y -0.12 0.06 2.04", "Mo -1.75 1.01 -0.15", "Te 0.00 0.00 -1.97", "Mo -3.53 4.06 0.01", "Te -1.72 2.98 1.77", "Te -1.77 3.11 -1.86", "Mo 3.54 -2.05 -0.04", "Mo 1.73 0.92 -0.13", "Te 3.43 -0.04 1.78", "Te 3.57 -0.02 -1.86", "Mo -0.02 4.08 -0.02", "Te 1.69 2.94 1.76", "Te 1.76 3.07 -1.82", "Te 0.00 6.11 1.80", "Mo -3.55 -2.01 -0.02", "Te -1.70 -2.93 1.76", "Te -1.78 -3.05 -1.82", "Mo -5.28 1.03 0.01", "Te -3.44 0.01 1.77", "Te -3.59 -0.01 -1.86", "Te -5.30 3.06 1.82", "Te -5.32 3.07 -1.77", "Mo 0.08 -1.96 -0.13", "Te 1.75 -2.95 1.78", "Te 1.80 -3.09 -1.87"], "landing_from_below": ["Y -1.69 1.06 -3.80", "Mo -1.75 1.01 -0.19", "Te 0.10 -0.07 -1.85", "Mo -3.56 4.09 0.01", "Te -1.70 2.95 1.71", "Te -1.80 3.18 -1.84", "Mo 3.52 -2.04 0.00", "Mo 1.77 1.07 -0.12", "Te 3.42 0.02 1.76", "Te 3.59 0.00 -1.82", "Mo 0.05 4.08 -0.04", "Te 1.72 2.99 1.78", "Te 1.80 3.10 -1.87", "Te 0.01 6.10 1.79", "Mo -3.52 -2.07 -0.05", "Te -1.73 -2.98 1.78", "Te -1.78 -3.12 -1.87", "Mo -5.30 1.03 0.00", "Te -3.40 0.00 1.71", "Te -3.63 -0.03 -1.86", "Te -5.29 3.05 1.82", "Te -5.34 3.09 -1.78", "Mo -0.02 -2.08 -0.12", "Te 1.70 -2.98 1.78", "Te 1.80 -3.11 -1.83"], "top_of_the_path": ["Y -2.21 1.28 -3.89", "Mo -1.17 0.69 -0.29", "Te 0.08 -0.07 -3.47", "Mo -3.58 4.09 0.01", "Te -1.66 2.80 1.58", "Te -1.73 3.13 -1.76", "Mo 3.49 -2.01 0.05", "Mo 1.43 0.96 -0.01", "Te 3.35 0.05 1.79", "Te 3.40 0.05 -1.71", "Mo 0.10 4.10 -0.03", "Te 1.72 2.96 1.81", "Te 1.80 2.98 -1.79", "Te 0.00 6.08 1.83", "Mo -3.50 -2.14 -0.03", "Te -1.71 -2.97 1.81", "Te -1.69 -3.05 -1.80", "Mo -5.32 1.07 0.01", "Te -3.24 0.03 1.58", "Te -3.56 -0.06 -1.75", "Te -5.27 3.06 1.84", "Te -5.32 3.08 -1.79", "Mo -0.13 -1.72 -0.01", "Te 1.62 -2.91 1.79", "Te 1.65 -2.96 -1.70"]}, "run_times": ["relaxation with r²SCAN+rVV10 in our DFT code (3 atoms): 9 s on 8 vCPUs (AMD EPYC).", "starting structures, relaxed by the learned potential PET-MAD-S 1.6 (62 atoms): 33 s on 4 vCPUs (AMD EPYC).", "r²SCAN+rVV10 relaxations in our DFT code, with searches for lower electronic states, 24 runs (62 to 63 atoms): 121 to 944 s each on 16 vCPUs (AMD EPYC, Intel Xeon).", "a search for resting places and paths, by the learned potential PET-MAD-S 1.6 (63 atoms): 916 s on 8 vCPUs (AMD EPYC).", "r²SCAN+rVV10 climbing elastic band in our DFT code, with a search for lower electronic states at its top, 3 runs (63 atoms): 2,785 to 7,453 s each on 16 vCPUs (AMD EPYC, Intel Xeon).", "single points in our DFT code, with searches for lower electronic states, by r²SCAN+rVV10, rev-vdW-DF2, RPBE, 5 runs (1 to 63 atoms): 77 to 6,564 s each on 16 vCPUs (AMD EPYC, Intel Xeon).", "HSE06+rVV10 single point in our DFT code, started from r²SCAN+rVV10's, with searches for lower electronic states, 3 runs (63 atoms): 49 to 95 s each on one H100.", "single points in our DFT code, with searches for lower electronic states, by r²SCAN+rVV10 (62 atoms): 666 s on 16 vCPUs (AMD EPYC 9755).", "HSE06+rVV10 single point in our DFT code, started from r²SCAN+rVV10's, with searches for lower electronic states, 2 runs (1 to 62 atoms): 18 to 49 s each on one H200.", "r²SCAN+rVV10 relaxation of the solid metal in our DFT code (2 atoms): 39 s on 8 vCPUs (AMD EPYC)."]}